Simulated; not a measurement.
{"formula": "Ca4PS2Cl", "space_group": "I4/mmm", "property": "relaxed structure and formation energy", "method": {"name": "r²SCAN", "program": "dft", "known_error": "On compounds other than oxides and halides in our tests, it missed measured formation enthalpies by 0.06 eV per atom and volumes by 1.6% on average. Its competing phases and elements may have used any of our builds. Put on one zero, their energies agreed within 0.13 meV per atom in nine of ten, but about one magnetic run in fifty ended in another state."}, "notes": ["A learned potential took the relaxation's first steps, and DFT finished it. No distortion of lower symmetry was looked for, except any that an order of spins or orbitals brings, so the crystal may be unstable against one.", "The hull is built from a list of measured and predicted phases of these elements, in the same method. Most of those were relaxed by a learned potential and then loosely by DFT, which in a few left the potential's cell as it was.", "A label such as Ca1 counts that element's sites, in the structure's order.", "Our list of phases has no other structure of this formula, so none was compared.", "The gap in r²SCAN is typically 20 to 30% too narrow, by our tests."], "structure": {"cell": {"a": 5.725, "c": 11.644}, "sites": [["Ca", "4c", 0, 0.5, 0], ["Ca", "4e", 0, 0, 0.2363], ["P", "2a", 0, 0, 0], ["S", "4d", 0, 0.5, 0.25], ["Cl", "2b", 0, 0, 0.5]], "relaxed_in": "r²SCAN", "before_relaxation": {"source": "a calculated one from the Alexandria database", "space_group": "I4/mmm", "cell": {"a": 5.744, "c": 11.705}, "sites": [["Ca", "4c", 0, 0.5, 0], ["Ca", "4e", 0, 0, 0.2355], ["P", "2a", 0, 0, 0], ["S", "4d", 0, 0.5, 0.25], ["Cl", "2b", 0, 0, 0.5]]}}, "values": {"formation_energy_eV_per_atom": -2.194, "energy_above_hull_meV_per_atom": 10, "cohesive_energy_eV_per_atom": 4.56, "band_gap_eV": 1.8, "gap_is_direct": false, "least_direct_gap_eV": 1.83, "density_g_per_cm3": 2.53, "volume_Å3_per_atom": 23.85, "magnetic_order": "none", "dimensions_of_bonding": 3, "is_polar": false, "nearest_neighbours_Å": {"Ca–P": 2.75, "Ca–Cl": 2.86, "Ca–S": 2.87}, "neighbours": {"Ca1": "2 P at 2.86 Å, 2 Cl at 2.86 Å and 2 S at 2.91 Å [CaP₂Cl₂S₂ octahedron]", "Ca2": "1 P at 2.75 Å, 4 S at 2.87 Å and 1 Cl at 3.07 Å [CaPS₄Cl octahedron, angles 87 to 93°]", "P": "6 Ca (2 at 2.75 and 4 at 2.86 Å)", "S": "6 Ca (4 at 2.87 and 2 at 2.91 Å)", "Cl": "6 Ca (4 at 2.86 and 2 at 3.07 Å)"}, "shortest_distances_of_other_pairs_Å": {"Ca–Ca": 3.97}, "lowest_mixture_of_other_formulas": [{"formula": "CaS", "space_group": "Fm-3m", "share_of_atoms": 0.5, "formation_energy_eV_per_atom": -2.461, "structure_is_from": "the Materials Project"}, {"formula": "Ca2PCl", "space_group": "C2/c", "share_of_atoms": 0.5, "formation_energy_eV_per_atom": -1.948, "structure_is_by_analogy": true}], "energy_above_that_mixture_meV_per_atom": 10}, "notes_on_the_results": {"notes": ["Through its 2 P, 2 S and 2 Cl, Ca1 shares edges with 12 Ca, and corners with 6 Ca (Ca–Cl/P/S–Ca 180°). Through its 1 P, 4 S and 1 Cl, Ca2 shares edges with 12 Ca, and corners with 6 Ca (Ca–P/S/Cl–Ca 174 to 180°).", "The formation energy is relative to fcc Ca, black P (measured enthalpies usually start from red P or else from white P, which lies higher), orthorhombic S₈ and Cl₂ molecules.", "No moments survive from a start with parallel spins.", "The band gap is indirect, from the zone-boundary point k = (0, 0, 1) to Γ. The least direct gap lies at the zone-boundary point k = (0, 0, 1). Here k is in the reciprocal axes of the conventional cell."]}, "run_times": {"relaxation_and_ground_state": ["The learned potential PET-MAD, first guess at the structure, which DFT may not use (8 atoms): 13 s on 4 vCPUs (Intel Xeon).", "r²SCAN single point, 2 runs (8 atoms): 8 s (200 k-points) and 10 s (75 k-points, spin-polarised) on 4 vCPUs (Intel Xeon).", "r²SCAN relaxation (8 atoms, 75 k-points, 5 steps): 4 s on 4 vCPUs (AMD EPYC).", "r²SCAN single point with band energies, 2 runs (8 atoms, 75 k-points): 7 s (bands at 49 k-points) and 8 s (bands at 19 k-points) on 4 vCPUs.", "Together these used 3.3 vCPU-minutes."]}}